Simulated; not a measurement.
{"formula": "Zr5Fe6Al", "space_group": "Immm", "property": "Bader charges", "method": {"name": "r²SCAN, with Bader's analysis of the density", "program": "our DFT code", "known_error": "In our tests on over 100 crystals, our DFT code's and VASP's mean charges of an element differed by 0.01 e in the median, and by about 0.3 e at most, in perchlorates, where our DFT code's match a calculation with all the electrons."}, "notes": ["Sites are numbered by element in the order of the structure's list, and are given only where an element's atoms differ by 0.05 e or more.", "A Bader charge is not an oxidation state: in a salt it's usually smaller, and in an alloy it also counts how the atoms share the space.", "Our own script averages the atoms' charges, and gives any maximum of the density on a bond between two like atoms of a non-metal or metalloid to those atoms.", "Electrons between the atoms, as in an electride, count as an atom's unless the density has a maximum there.", "The remaining notes are on the crystal's structure and ground state.", "r²SCAN puts the magnetic metals Cr, Fe and Co too low in energy beside many of their compounds, so one that has been made can seem unstable, most of all where that element is among its competing phases.", "r²SCAN can give a metal moments that are too large, or that the real one lacks, and can choose the wrong order."], "caution": "The crystal's structure or ground state is in some doubt; see the notes after the results.", "structure": {"cell": {"a": 4.498, "b": 6.372, "c": 13.695}, "sites": [["Zr", "2a", 0, 0, 0], ["Zr", "4i", 0, 0, 0.3438], ["Zr", "4j", 0.5, 0, 0.1709], ["Fe", "4h", 0, 0.2557, 0.5], ["Fe", "8l", 0, 0.2514, 0.164], ["Al", "2d", 0.5, 0, 0.5]], "relaxed_in": "r²SCAN", "starting_structure": "a guess, made by putting other elements into a known structure and scaling its cell"}, "values": {"mean_charges_e": {"Zr": 1.22, "Fe": -1.08, "Al": 0.4}, "charges_of_unlike_sites_e": {"Fe1": -1.04, "Fe2": -1.11}, "mean_basin_volumes_Å3": {"Zr": 14.7, "Fe": 18.1, "Al": 13.9}}, "ground_state": {"method": "r²SCAN", "program": "our DFT code", "energy_above_hull_meV_per_atom": 196, "magnetic_order": "ferrimagnetic", "kind_of_order_is_decided_in_this_method": false}, "notes_on_the_results": {"notes": ["The remaining notes are on the crystal's structure and ground state.", "The magnetic order is undecided, since the lowest states are too close to rank with confidence."]}, "run_times": {"this_property": ["Our DFT code, r²SCAN single point with Bader charges (12 atoms, 480 k-points, spin-polarised): 43 s on 16 vCPUs (AMD EPYC)."]}}